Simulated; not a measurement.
{"formula": "Gd2ReB6", "space_group": "Pbam", "property": "plasma frequency and Fermi velocity", "method": {"name": "r²SCAN", "program": "The DFT code and BoltzTraP2 26.3.1", "known_error": "In our tests on 28 metals, its plasma frequencies missed the measured ones by 13% in the median and were mostly too high, most of all in the magnets Fe and FeSn, at 1.7 and 2.6 times the measured."}, "notes": ["BoltzTraP2 interpolated the bands from 252 irreducible k-points. The sums over the Fermi surface are at 300 K, without spin–orbit coupling. The plasma frequency is Drude's, unscreened. All electrons are taken to have one mean free path λ, which isn't calculated. Correlations that make electrons heavier are left out.", "These are the figures of the magnetic order that is given, and can change much with that order.", "The remaining notes are on the crystal's structure and ground state.", "r²SCAN can choose the wrong magnetic order in a metal."], "caution": "The crystal's structure or ground state is in some doubt; see the notes after the results.", "structure": {"cell": {"a": 9.222, "b": 11.602, "c": 3.714}, "sites": [["Gd", "4g", 0.0574, 0.1301, 0], ["Gd", "4g", 0.1757, 0.414, 0], ["Re", "4g", 0.1384, 0.6792, 0], ["B", "4h", 0.0162, 0.2882, 0.5], ["B", "4h", 0.0536, 0.5677, 0.5], ["B", "4h", 0.1014, 0.9716, 0.5], ["B", "4h", 0.1311, 0.8134, 0.5], ["B", "4h", 0.2094, 0.2343, 0.5], ["B", "4h", 0.2476, 0.5822, 0.5]], "relaxed_in": "r²SCAN", "starting_structure": "a calculated one from the Open Quantum Materials Database"}, "values": {"plasma_frequency_eV": 2.18, "rms_fermi_velocity_1e5_m_per_s": 2.92, "resistivity_times_mean_free_path_1e-16_ohm_m2": 33.5, "lowest_plasma_frequency_eV": 1.45, "highest_plasma_frequency_eV": 2.96, "resistivity_times_mean_free_path_along_best_axis_1e-16_ohm_m2": 19.1, "resistivity_times_mean_free_path_along_worst_axis_1e-16_ohm_m2": 68.3, "spin_polarisation_of_current_percent": 16}, "ground_state": {"method": "r²SCAN", "program": "dft", "energy_above_hull_meV_per_atom": 0, "magnetic_order": "ferromagnetic", "kind_of_order_is_decided_in_this_method": false}, "notes_on_the_results": {"notes": ["The plasma frequency is 2.96 eV along c, 1.84 along a and 1.45 along b, with a root mean square of 2.18.", "The resistivity times λ is 19.1 × 10⁻¹⁶ Ω m² along c, 44.3 along a and 68.3 along b, with a harmonic mean of 33.5.", "The mean plasma frequency is 1.66 eV for the majority spin and 1.41 eV for the minority spin, which add in squares. In these sums the two spins have 0.12 and 0.12 states per eV and atom, with root-mean-square velocities of 3.13 and 2.68 × 10⁵ m/s. With one relaxation time, the current's spin polarisation is 16%, in favour of the majority spin.", "The remaining notes are on the crystal's structure and ground state.", "The magnetic order is undecided, since the lowest states are too close to rank with confidence."]}, "run_times": {"this_property": ["r²SCAN single point with band energies, 8 runs (36 atoms, 240 k-points, spin-polarised): from 66 s (bands at 46 k-points) to 2.5 min (bands at 160 k-points) on 16 vCPUs (AMD EPYC), summing to 15 min.", "BoltzTraP2, band interpolation and Boltzmann transport, 3 runs (36 atoms, 15 bands): from 3 s (46 irreducible k-points) to 4 s (252 irreducible k-points) on 4 vCPUs (AMD EPYC), summing to 10 s.", "Together these used 3.9 vCPU-hours."]}}